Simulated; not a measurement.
{"formula": "BaGdFe2O5", "space_group": "Pmma", "property": "refractive index and optical absorption", "method": {"name": "r²SCAN+U by independent particles, moved to HSE06's gap, without excitons, local fields, phonons or spin–orbit coupling", "program": "dft", "known_error": "We have no test on magnets, and in our tests on 54 other crystals with direct gaps over 1.2 eV, it missed the refractive index measured below the gap by 3% on average."}, "notes": ["In a magnet one shift for all transitions is crude, and those within an ion's own shell, which colour many such crystals, are missing. Its magnetic order, with its orbitals, has less symmetry than the given structure, and so adds to any difference between polarisations. Domains, or warmth, would average that part out. r²SCAN+U misplaces the f levels of Gd, so the transitions from or to them are unreliable.", "The onsets share the error of HSE06's gap. In our tests on 44 magnetic insulators of 3d metals, HSE06 missed the measured gap, mostly an edge of absorption, by 0.7 eV on average, and was usually too wide.", "The remaining notes are on the crystal's structure and ground state.", "In our tests on oxides, the gap in r²SCAN with a U missed measured ones by 0.5 eV on average, and was about as often too wide as too narrow.", "r²SCAN+U can choose the wrong magnetic order, or give one to a crystal that really has none."], "caution": "Some of these results are doubtful; see the notes after them.", "values": {"refractive_index_at_long_wavelengths": 2.19, "electronic_permittivity": 4.79, "refractive_index_at_589_nm": 2.3, "refractive_index_at_589_nm_by_polarisation": {"along a": 2.34, "along b": 2.3, "along c": 2.26}, "birefringence_at_long_wavelengths": 0.046, "birefringence_at_589_nm": 0.082, "abbe_number": null, "onset_of_direct_absorption_at_1_per_μm_eV": 2.38, "onset_above_band_gap_eV": 0.46, "onset_of_direct_absorption_at_10_per_μm_eV": 3.28, "direct_absorption_at_589_nm_per_μm": 0.15, "efficiency_of_an_ideal_solar_cell_0.5_μm_thick_by_direct_absorption_percent": 7.9}, "structure": {"cell": {"a": 8.117, "b": 3.861, "c": 7.597}, "sites": [["Ba", "2a", 0, 0, 0], ["Gd", "2c", 0, 0, 0.5], ["Fe", "2f", 0.25, 0.5, 0.2529], ["Fe", "2f", 0.25, 0.5, 0.7326], ["O", "2e", 0.25, 0, 0.3114], ["O", "2e", 0.25, 0, 0.6811], ["O", "2f", 0.25, 0.5, 0.0046], ["O", "4j", 0.0131, 0.5, 0.3087]], "relaxed_in": "r²SCAN+U (U = 2.5 eV on Fe)", "starting_structure": "a measured one from the Crystallography Open Database"}, "ground_state": {"method": "r²SCAN+U", "program": "dft", "energy_above_hull_meV_per_atom": 12, "magnetic_order": "antiferromagnetic"}, "notes_on_the_results": {"notes": ["Every transition is moved up by 0.56 eV, which makes the least direct gap 1.95 eV, as in HSE06. The band gap in HSE06 is 1.92 eV, and without phonons nothing is absorbed between the two.", "The transition across r²SCAN+U's least direct gap is weak: its Kane energy 2|p|²/m is 0.01 eV, as a mean over polarisations (0.03 along a, 0.00 along b and 0.00 along c). The first transition at that point whose mean Kane energy is 1 eV or more lies 2.28 eV higher.", "Direct absorption that is under 1 per μm, but can still matter in a thick piece, begins at the least direct gap of 1.95 eV.", "Some polarisation reaches 1 per μm at 2.36 eV, but from 2.63 to 3.02 eV none does, and only at 3.30 eV do they all. By axis, it is first reached at 2.36 eV along a, 2.38 eV along b and 3.19 eV along c. In between, the strongest absorption falls back to 0.04 per μm, at 2.90 eV.", "Up to 9 eV, the mean ε₂, smoothed, has peaks of 0.24 at 2.5 eV, 4.4 at 4.7 eV, 3.4 at 6.0 eV and 4.8 at 8.2 eV.", "Light of 589 nm lies above the direct gap, so the index there is the real part of a complex one, which we haven't tested and which can change fast with the wavelength. The mean index rises by 0.0526 from 656 to 486 nm, for an Abbe number of 24.7, which doesn't count, since the crystal absorbs at or near those wavelengths.", "Sunlight (AM1.5G) offers 16.4 mA/cm² above the band gap of 1.92 eV, of which a film 500 nm thick on a mirror, with no reflection at its front, absorbs 5.4. With only the radiative loss of a perfect absorber with that gap, a film's efficiency would be 7.9%.", "A weaker band lies below the main absorption, and the onset at 1 per μm may be either's.", "The remaining notes are on the crystal's structure and ground state.", "The lowest calculated mixture of competing phases rests on the fitted energy of Fe, with which that metal's compounds are usually off by 0.1 eV for each of its atoms, and seldom by over 0.3. Alloys and other metal-rich compounds of Fe are left out in r²SCAN+U, and one of them might lower the mixture."]}, "run_times": {"this_property": ["HSE06 single point with band energies (36 atoms, 3×3×3 k-mesh, bands at 8 k-points, spin-polarised): 3.2 min on 32 vCPUs (AMD EPYC).", "r²SCAN+U single point with independent-particle optics, 2 runs (36 atoms, 96 k-points, spin-polarised): 3.8 min (1 k-point for the optics, 154 empty bands) and 59 min (212 empty bands) on 16 vCPUs (AMD EPYC).", "Together these used 19 vCPU-hours."]}}